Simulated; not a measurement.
{"property": "capture of carriers at a defect's level", "host": "monoclinic HfO₂", "formula": "HfO2", "space_group": "P2_1/c", "defect": "La on a site of Hf next to an interstitial F", "symbol": "La_Hf–F_i", "level": "(0/-1)", "series": ["Capture at the levels of La_Hf–F_i in monoclinic HfO₂", "Capture at the (0/-1) level of La_Hf in monoclinic HfO₂, alone and with a neighbouring defect", "Capture at the (0/-1) level of F_i in monoclinic HfO₂, alone and with a neighbouring defect"], "method": "Every value is calculated by DFT, and not measured, in our plane-wave PAW DFT code. Each is under its method's name: the screened hybrid HSE06; DD-r²SCAN, which is r²SCAN with a share of 1/ε∞ = 0.22 of unscreened exact exchange; the middle-range hybrid HISS; or plain r²SCAN, whose gap is too narrow. The cell has 144 sites, on r²SCAN's lattice, with one mean-value k-point and smooth cutoffs centred on 510 eV (HSE06 and HISS) and 570 eV (DD-r²SCAN and r²SCAN). Each charge's start came from a search of many sites, shapes and spins in r²SCAN and HSE06, on an earlier build. HSE06 relaxed those starts. To find two states that a downhill path joins, one charge's structure is then given the other charge and relaxed. Each method relaxed both states at those spins, and followed each along the line through the minima, with closed shells kept unpolarised. Lower electronic states were searched for at both minima's structures, and not at the other points. The points take a looser SCF tolerance than the default, which moved a test's energy by under 0.2 meV. Where the carrier leaves its orbital on the defect, the difference of the two curves is extended as a straight line. Levels have Kumagai and Oba's correction (Phys. Rev. B 89, 195205), and count from that method's own band edges. The ions beyond the cell are added, as a second vibration that a point charge displaces, to the relaxation energies, Huang–Rhys factors, light, barriers and cross-sections. Cross-sections follow Alkauskas, Yan and Van de Walle (Phys. Rev. B 90, 075202), on each method's anharmonic curves. All take HSE06's electron–phonon coupling with the bands within 26 meV of the edge, uncorrected for the cell's charge, and a point charge's Sommerfeld factor at HSE06's harmonic mean mass. That analysis is by our own code. There is no spin–orbit coupling, dispersion term, vibrational entropy or narrowing of the gap by vibrations.", "lab_check": {"result": "This kind missed most of the marks that were set before it was compared with measurements. Only its levels passed. The figures are HSE06's, mostly for Si, Ge and GaN, and no gate oxide or silicon nitride was checked.", "levels": "Passed in HSE06 and DD-r²SCAN, and missed in the other two. 55 of 57 were found, and missed by 0.13 eV on average (10% of the gap), and by up to 0.67. DD-r²SCAN's missed by 0.13, HISS's by 0.18 and r²SCAN's by 0.28. Differences within a host missed by 0.14 eV, which is 90% of their mean size, though those over 0.2 eV had the right sign in 93% of pairs. The only three in oxides (Ga₂O₃ and ZnO) were all about 0.4 eV too shallow (34 to 71% of their depth). HSE06's gaps of GaN and AlN are 8% too narrow, and the other hybrids' 5 to 16% too wide. Oxides' gaps may be further off.", "relaxation_energies": "Missed. 20 were too large by 0.17 eV on average (53% of the measured mean), as an offset and not a factor, and the other hybrids' were larger still. In GaN about 0.07 eV of that comes from how the measured ones are defined. Changes within a host were good to 28%, and those over 0.1 eV had the right sign in 96% of pairs. Ten phonon energies were 37% too low, largely as they leave out the ions beyond the cell.", "light": "Missed. All 16 energies were too low, by 0.45 eV on average (17%; DD-r²SCAN's missed by 12% and HISS's by 11%) and by up to 1.3 in ZnO, though changes over 0.2 eV within a host all had the right sign. Ten widths in GaN were within 11% on average, but their order was unreliable.", "cross_sections": "Missed badly. 30 of 44 got a value. The 16 that release under three times their relaxation energy were off by a median factor of 10, and by up to 10⁵. The other 14 were off by a median factor of about 6,000, and by up to 10¹⁰ or more, nearly all too low, as were all 7 at attractive centres.", "barriers": "Missed. The cross-sections' own had a value for only 11, which missed by 0.02 eV on average, or as much as their size. Of the 16 classical barriers on the curves, 8 were under 0.1 eV, and the rest were 0.12 to 2.3 eV. So a high barrier or a small cross-section here doesn't show that the real capture is slow."}, "known_error": "A random sample, of 69 levels of 25 defects, was repeated in HSE06 in a cell about twice as large, at one k-point. In gaps over 2 eV the levels moved by 0.3% of the gap on average, the relaxation energies by 1.5% of their mean and the barriers by 5% of theirs. In narrower gaps those were 1.3%, 7% and 27%, the last mostly in a few cases. Cross-sections typically moved under twofold, but at worst by over 10⁵ (in Ge). By the later, fuller set of those repeats, about one in nine distances between the minima, and one in seven Huang–Rhys factors, moved by 10% or more. Searching 26 crossings in all coordinates changed their barriers by about 20% of their mean, and lowered 5 by over 0.1 eV. In a small cell, VASP's HSE06 repeated 172 sums of the two relaxation energies to 0.3% of their mean in the wider gaps, and to 0.5% in the narrower. In one more it ended in another electronic state, and was 55% higher. A barrier that rests on an extended curve is rough. Searching 61 defects again, with three times the random moves, found a lower state at 7 of their 183 stable charges (4%).", "definitions": "Q is the mass-weighted distance along the straight line from the higher charge's minimum (x = 0) to the lower's (x = 1). A charge's relaxation energy is its energy at the other's structure above its own minimum. Its phonon energy is from the cell's curvature along Q about that minimum, and its Huang–Rhys factor counts the phonons in its relaxation. A barrier on the curves is the least classical energy at which the two states meet, with the carrier at its band's edge. Tunnelling or a crossing off the line can make a real activation energy far lower, and a repulsive centre's field adds to it. Marcus's is (released − λ)²/4λ, for the mean relaxation energy λ, where the two are within twofold. A capture is inverted if it releases more than the final charge's relaxation energy. Light's energies are vertical ones, between the level and that band's edge. They're given where they lie in the gap and both charges keep the carrier on the defect, and don't show that it glows. A width is at half height, for a Gaussian. It takes one vibration along the line for all those in the cell, and so is narrower than they would give wherever soft and stiff ones both take part. A cross-section is for direct capture by many phonons alone, into one final structure, and is the coefficient over √(3kT/m), with the density-of-states mass. It leaves out capture through excited or hydrogen-like states, other vibrations, Auger capture and light, so a real one can be far larger. The carrier is taken to be in its band, though many oxides trap holes by themselves. A host's atom between the sites, with an empty site beside it, has sometimes just swung aside by about 1 Å, with its bonds whole. A small v is a vacancy.", "notes_with_values_in_HSE06_unless_they_name_another_method": ["In this host HSE06 traps a hole with no defect, about 0.11 eV from its band's edge. So a defect binds one only by as much as its level is deeper than that.", "Some of these results are doubtful; see the notes after them."], "band_gap_eV": {"HSE06": 5.72, "DD-r²SCAN": 6.58, "HISS": 6.58, "r²SCAN": 4.59}, "level_above_valence_band_eV": {"HSE06": 2.32, "DD-r²SCAN": 2.62, "HISS": 2.93, "r²SCAN": 1.32}, "distance_between_the_minima_u½Å": {"HSE06": 3.87, "DD-r²SCAN": 3.86, "HISS": 3.87, "r²SCAN": 3.92}, "longest_move_of_an_atom_Å": {"HSE06": 0.46, "DD-r²SCAN": 0.48, "HISS": 0.49, "r²SCAN": 0.48}, "part_of_each_relaxation_energy_from_ions_beyond_the_cell_eV": 0.28, "states": [{"charge": 0, "net_spin_μB": 0, "structure_in_HSE06": "One O lies between the sites, with 1 O at 1.45 Å, 2 Hf at 2.17 to 2.20 Å and 1 La at 2.62 Å. One F lies 0.80 Å from a 3-fold site of O, with 2 Hf at 2.12 to 2.19 Å, 4 O at 2.34 to 2.58 Å and 1 La at 2.38 Å. One La lies on a 7-fold site of Hf, with 7 O at 2.23 to 2.62 Å and 1 F at 2.38 Å.", "relaxation_energy_eV": {"HSE06": 2.75, "DD-r²SCAN": 2.86, "HISS": 3.29, "r²SCAN": 1.88}, "phonon_energy_meV": {"HSE06": 58, "DD-r²SCAN": 59, "HISS": 63, "r²SCAN": 53}, "Huang_Rhys_factor": {"HSE06": 46.0, "DD-r²SCAN": 47.0, "HISS": 51.0, "r²SCAN": 33.0}}, {"charge": -1, "net_spin_μB": 1, "structure_in_HSE06": "One O lies between the sites, with 3 O at 2.05 to 2.61 Å, 2 Hf at 2.12 to 2.13 Å, 1 F at 2.40 Å and 1 La at 2.45 Å. One F lies 0.97 Å from a 3-fold site of O, with 2 Hf at 2.12 to 2.25 Å, 4 O at 2.30 to 2.53 Å and 1 La at 2.43 Å. One La lies on a 7-fold site of Hf, with 7 O at 2.25 to 2.46 Å and 1 F at 2.43 Å.", "relaxation_is_a_rough_one_from_an_extended_curve_in": "HSE06, DD-r²SCAN, HISS and r²SCAN", "relaxation_energy_eV": {"HSE06": 4.13, "DD-r²SCAN": 4.29, "HISS": 4.61, "r²SCAN": 3.73}, "phonon_energy_meV": {"HSE06": 37, "DD-r²SCAN": 37, "HISS": 38, "r²SCAN": 34}, "Huang_Rhys_factor": {"HSE06": 110.0, "DD-r²SCAN": 110.0, "HISS": 120.0, "r²SCAN": 100.0}}], "electron_capture": {"reaction": "La_Hf–F_i(0) + e⁻ → La_Hf–F_i(-1)", "centre": "neutral", "energy_released_eV": {"HSE06": 3.4, "DD-r²SCAN": 3.96, "HISS": 3.64, "r²SCAN": 3.27}, "barrier_rests_on_an_extended_curve_in": "HSE06, DD-r²SCAN, HISS and r²SCAN", "barrier_on_the_curves_eV": {"HSE06": 0.04, "DD-r²SCAN": 0.01, "HISS": 0.06, "r²SCAN": 0.02}, "Marcus's_barrier_eV": {"HSE06": 0.0, "DD-r²SCAN": 0.01, "HISS": 0.01, "r²SCAN": 0.02}, "no_cross_section": "No usable electron–phonon coupling was obtained."}, "hole_capture": {"reaction": "La_Hf–F_i(-1) + h⁺ → La_Hf–F_i(0)", "centre": "attractive", "energy_released_eV": {"HSE06": 2.32, "DD-r²SCAN": 2.62, "HISS": 2.93, "r²SCAN": 1.32}, "barrier_rests_on_an_extended_curve_in": "r²SCAN", "barrier_on_the_curves_eV": {"HSE06": 0.04, "DD-r²SCAN": 0.01, "HISS": 0.02}, "Marcus's_barrier_eV": {"HSE06": 0.09, "DD-r²SCAN": 0.06, "HISS": 0.07, "r²SCAN": 0.2}, "no_cross_section": "No usable electron–phonon coupling was obtained."}, "agreement_between_methods": {"the_level_lies": {"in the gap's lower half": "HSE06, DD-r²SCAN, HISS and r²SCAN"}, "the_lower_barrier_on_the_curves_is": {"neither, within 0.05 eV or both too high": "HSE06, DD-r²SCAN and HISS", "the electron's": "r²SCAN"}, "the_electron's_capture_is": {"not inverted": "HSE06, DD-r²SCAN, HISS and r²SCAN"}, "the_hole's_capture_is": {"not inverted": "HSE06, DD-r²SCAN, HISS and r²SCAN"}, "range_of_λ_among_the_hybrids_as_percent_of_its_mean": 14}, "atoms_in_HSE06": {"orbital_that_takes_the_carrier": "By Löwdin's projections at x = 0.5 and one k-point, which can make like atoms differ, it has 46% on O1 (mostly p) and 42% on O2 (mostly p), and 1% on the half of the atoms that is furthest from the defect.", "bonds_and_near_distances_that_change_most_Å_from_0_to_-1": ["O2–O1 1.447 → 2.045", "Hf4–O1 2.961 → 3.331", "O1–La1 2.617 → 2.455", "Hf2–O12 2.138 → 2.256", "Hf4–O2 2.189 → 2.105", "O10–Hf1 2.071 → 2.155"], "columns": "atom | place at x = 0, in Å from the defect's middle | move to x = 1, in Å | moments at x = 0 and 1, in μB | Bader charges likewise", "nearest_atoms": ["O1 | -0.80 -0.09 1.25 | -0.18 0.27 -0.32 | 0.00 0.53 | -0.71 -1.00", "F1 | -0.38 -0.75 -1.04 | 0.06 -0.15 -0.07 | 0.00 0.00 | -0.81 -0.81", "La1 | 1.17 0.84 -0.20 | -0.06 -0.02 0.02 | 0.00 0.01 | 2.21 2.20", "O2 | -0.97 -1.14 2.23 | -0.09 -0.15 0.11 | 0.00 0.40 | -0.75 -1.11", "Hf1 | -1.75 -1.78 0.21 | 0.05 0.07 0.07 | 0.00 0.00 | 2.78 2.78", "Hf2 | -2.13 0.59 2.82 | 0.08 -0.07 -0.09 | 0.00 0.00 | 2.77 2.77", "Hf3 | -1.28 0.50 -2.60 | 0.01 -0.01 0.00 | 0.00 0.00 | 2.76 2.75", "O3 | 0.01 2.60 0.54 | 0.08 0.11 -0.05 | 0.00 0.01 | -1.34 -1.33", "O4 | 2.02 -0.71 1.29 | -0.03 0.00 0.02 | 0.00 0.00 | -1.39 -1.40", "O5 | 0.01 -0.92 -3.34 | 0.02 0.03 -0.05 | 0.00 0.00 | -1.34 -1.34", "O6 | 0.39 1.60 -2.30 | 0.00 -0.01 0.00 | 0.00 0.00 | -1.35 -1.35", "O7 | 2.88 2.11 -1.33 | -0.01 0.00 0.00 | 0.00 0.00 | -1.40 -1.40", "O8 | 2.42 2.04 1.49 | 0.00 -0.01 0.00 | 0.00 0.00 | -1.40 -1.40", "O9 | -2.76 -0.60 -1.44 | 0.02 0.02 0.00 | 0.00 0.00 | -1.41 -1.41", "Hf4 | 0.95 -2.18 2.40 | -0.09 0.03 0.01 | 0.00 0.00 | 2.76 2.76", "O10 | -2.34 -3.14 -1.24 | 0.00 0.02 0.01 | 0.00 0.00 | -1.40 -1.41", "O11 | -0.38 -3.58 3.09 | 0.04 -0.11 -0.02 | 0.00 0.02 | -1.36 -1.35", "O12 | -3.18 2.05 3.98 | 0.01 0.00 -0.02 | 0.00 0.00 | -1.41 -1.41"]}, "curves_in_HSE06": {"columns": "x | Q in u½Å | the cell's energy in eV above its own minimum, of La_Hf–F_i(0) | of La_Hf–F_i(-1). Brackets mark a point that the curve leaves out, as one charge's electrons are changing their state there or before it, and a dash one that wasn't obtained.", "points": ["-0.52 | -2.01 | 2.657 | (6.173)", "-0.41 | -1.57 | 1.445 | (4.964)", "-0.29 | -1.11 | 0.632 | (4.154)", "-0.18 | -0.70 | 0.229 | (3.752)", "0.00 | 0.00 | 0.000 | (3.511)", "0.25 | 0.97 | 0.297 | 2.017", "0.50 | 1.94 | 0.965 | 0.783", "0.75 | 2.90 | 1.753 | 0.171", "1.00 | 3.87 | 2.467 | 0.000", "1.22 | 4.72 | (2.937) | 0.104", "1.54 | 5.95 | (3.436) | 0.542", "1.91 | 7.40 | (4.018) | 1.324", "2.38 | 9.20 | – | 2.684"]}, "host_crystal": {"primitive_cell_Å": ["5.1136 0.0000 -0.0068", "0.0000 5.1816 0.0000", "-0.8647 0.0000 5.2237"], "supercell_matrix": [[-1, 2, -1], [1, 2, 1], [2, -1, -1]], "nearest_image_Å": 12.4, "means_over_directions_in_r²SCAN": {"optical_permittivity": 4.55, "static_permittivity": 17.6, "mean_longitudinal_optical_phonon_meV": 83}, "masses_of_one_band_and_valley_in_HSE06": {"electron": {"density_of_states": 1.6, "harmonic_mean": 1.3}, "hole": {"density_of_states": 3.1, "harmonic_mean": 2.7}}}, "notes_on_the_results": {"notes_with_values_in_HSE06_unless_they_name_another_method": ["At the other charge's structure La_Hf–F_i(0) has a lower electronic state than the one whose values are given: by 0.27 eV in HSE06 (net spin 2 μB), 0.33 eV in DD-r²SCAN (net spin 0 μB), 0.43 eV in HISS (net spin 0 μB) and 0.32 eV in r²SCAN (net spin 2 μB).", "La_Hf–F_i(-1) is never the lowest charge (a negative U), by at least 0.37 eV: 0 and -2 are equal at 1.96 eV from the valence band's edge.", "In r²SCAN the relaxation energy of La_Hf–F_i(0) is from a calculated point that the curves leave out, where the carrier has partly spread. The extended curve passes above it, at 2.15 eV, since the spreading lowers that point and the extension can overshoot, so the hole's barrier is rough."]}, "run_times": ["HSE06 relaxation and search for lower electronic states in our DFT code, 3 runs (145 atoms): 32 to 39 s each on one H100.", "HSE06 in our DFT code: both charges' relaxations, the points of both curves, and the searches for lower electronic states (145 atoms): 334 s on one H100.", "HSE06 relaxation of the perfect supercell, and band edges in the primitive cell, in our DFT code (144 atoms): 19 s on one H200.", "DD-r²SCAN in our DFT code: both charges' relaxations, the points of both curves, and the searches for lower electronic states (145 atoms): 431 s on one H100.", "DD-r²SCAN relaxation of the perfect supercell, and band edges in the primitive cell, in our DFT code (144 atoms): 26 s on one H200.", "HISS in our DFT code: both charges' relaxations, the points of both curves, and the searches for lower electronic states (145 atoms): 351 s on one H100.", "HISS relaxation of the perfect supercell, and band edges in the primitive cell, in our DFT code (144 atoms): 49 s on one H200.", "r²SCAN in our DFT code: both charges' relaxations, the points of both curves, and the searches for lower electronic states (145 atoms): 1,787 s on 32 vCPUs (AMD EPYC 9755).", "r²SCAN relaxation of the perfect supercell, and band edges in the primitive cell, in our DFT code (144 atoms): 21 s on 32 vCPUs (AMD EPYC)."]}